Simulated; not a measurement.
{"material": "Zr5Al3C", "space_group": "P6_3/mcm (193)", "method": "Plane-wave PAW DFT in our DFT code, on a perfect, fully ordered crystal, which may really be disordered, or stable only at another pressure or temperature. The main method, r²SCAN, relaxed it at 0 K within its space group, and searched its primitive cell for a lower electronic or magnetic state. Its Fermi surface is in r²SCAN, PBEsol, LAK (the meta-GGA of Lebeda, Aschebrock and Kümmel), HSE06 and r²SCAN with spin–orbit coupling, all from that structure and any moments, with no further search. Spin–orbit coupling is left out unless it's named. The interpolated bands were cut into sheets at a row of energies, for a thermal mean at 295 K, and Chambers's formula was summed over the electrons' semiclassical orbits on them, without magnetic breakdown. Except in any section on phonons, the scattering isn't calculated. Every state is assumed to have either the same mean free path λ or the same relaxation time, whose size then cancels from the weak-field Hall coefficient. In r²SCAN, PBEsol, LAK, HSE06 and r²SCAN with spin–orbit coupling the sheets are the program's coarser ones, since the run with the usual ones failed. The Hall tensors for assumed scattering in r²SCAN, PBEsol, LAK, HSE06 and r²SCAN with spin–orbit coupling, at 295 K, and any bands' parts of them, come instead from further runs, in which our own code summed the weak-field limit of Chambers's formula over the sheets' triangles, with no orbits. Those sheets were cut at the usual accuracy, though in PBEsol and LAK without the program's optional refinement.", "definitions": "The Hall tensor R is that of E = (R B) × J, and is negative for electrons. Its mean is a third of its trace. The Hall density is 1/|eR|, from that mean, and counts the carriers only for a single round pocket. ρλ is the resistivity times an equal path, and its mean is that of the mean conductivity. The Hall mobility is the size of the mean R over the mean resistivity, so in an anisotropic metal it mixes directions. It's left out where the anisotropy is extreme, or puts it above the mobility for every choice of axes. The ballistic conductance is per area of the named plane. x lies along a, y in the plane of a and b, and z at right angles to both.", "tests": "Our tests, as shares of a Hall tensor's largest component (or of 0.5e-10 m³/C, if that is more), for assumed scattering: in the main method, finer meshes and sheets moved about 4,000 metals' tensors at 0 K by a median 0.3%, about one in 100 by over 10%, and the worst by 56%. Our own sum over the triangles stands in for the orbits where the usual sheets failed, where ρλ differs over tenfold between directions, or where the tensors at 0 and 295 K lie very far apart. In PBEsol, VASP with BoltzTraP2 repeated 131 cells of up to 8 atoms within a median 2.5% for equal paths and 5% for equal times, though a tenth were over about 20% off, and the worst 73%. The finer settings moved the mean transverse magnetoresistance at 100 T nm by a median 0.3% of itself and up to 20%, where it's over 0.001%. HSE06's k-mesh is twice as coarse as the others', and neither it nor the phonons' meshes were tested.", "lab_check": "Our Hall coefficients missed their lab check, which was fixed beforehand for equal paths. In 15 nonmagnetic compounds at room temperature, two of them silicides and none an aluminide, the main method's differed from the measured ones by a median 59%, with one sign wrong, and 5 of 14 elements' signs were wrong too. For equal times the compounds' differed by 57%, with no sign wrong. With the phonons' own scattering they differed by 39%, with no sign wrong, in the 14 that gave a value. Most of the measurements are of films or were read off figures, and three doubtful ones were left out. Other studies of three of our worst misses, which we looked for only afterwards, differ from those used by up to tenfold and lie nearer to ours, so these figures may overstate our errors up to twofold.", "series": ["Crystals in P6_3/mcm with 2 C, 4+6 Zr and 6 X in the primitive cell: Hall coefficients"], "doubts": ["Some of these results are doubtful; see the notes after them."], "with_the_phonons'_scattering": "Its phonons weren't calculated, so its stability is unchecked too.", "Hall_coefficient_at_295_K_for_assumed_scattering_1e-10_m3_C": {"r²SCAN": {"equal_mean_free_paths": {"field along a": -4.53, "field along c": 14.4, "mean": 1.79}, "equal_relaxation_times": {"field along a": -4.34, "field along c": 12.0, "mean": 1.12}}, "PBEsol": {"equal_mean_free_paths": {"field along a": -3.54, "field along c": 12.8, "mean": 1.9}, "equal_relaxation_times": {"field along a": -3.44, "field along c": 8.3, "mean": 0.475}}, "LAK": {"equal_mean_free_paths": {"field along a": -5.2, "field along c": 15.3, "mean": 1.64}, "equal_relaxation_times": {"field along a": -4.56, "field along c": 15.1, "mean": 2.0}}, "HSE06": {"equal_mean_free_paths": {"field along a": -6.18, "field along c": 14.5, "mean": 0.726}, "equal_relaxation_times": {"field along a": -4.94, "field along c": 16.8, "mean": 2.29}}, "r²SCAN with spin–orbit coupling": {"equal_mean_free_paths": {"field along a": -4.15, "field along c": 14.1, "mean": 1.95}, "equal_relaxation_times": {"field along a": -4.21, "field along c": 11.7, "mean": 1.1}}}, "its_mean_for_equal_paths": {"sign": "All 5 methods with a value have it positive, though they share that assumption.", "range_across_methods_1e-10_m3_C": 1.22, "as_percent_of_their_mean_size": 76.0}, "from_that_mean": {"r²SCAN": {"sign": "as of holes", "Hall_density_1e22_per_cm3": 3.49, "Hall_density_per_atom": 0.655, "Hall_mobility_for_each_nm_of_path_cm2_V_s": 1.11}, "PBEsol": {"sign": "as of holes", "Hall_density_1e22_per_cm3": 3.29, "Hall_density_per_atom": 0.617, "Hall_mobility_for_each_nm_of_path_cm2_V_s": 1.2}, "LAK": {"sign": "as of holes", "Hall_density_1e22_per_cm3": 3.8, "Hall_density_per_atom": 0.713, "Hall_mobility_for_each_nm_of_path_cm2_V_s": 1.02}, "r²SCAN with spin–orbit coupling": {"sign": "as of holes", "Hall_density_1e22_per_cm3": 3.2, "Hall_density_per_atom": 0.599, "Hall_mobility_for_each_nm_of_path_cm2_V_s": 1.17}}, "by_band_in_r²SCAN_for_equal_paths": {"about": "The bands near the Fermi level, upwards in energy, but for those with next to no part. Two that a screw axis sticks together on a face of the zone count as one.", "bands": [{"percent_of_the_conductivity": 0.0, "part_of_the_mean_Hall_coefficient_1e-10_m3_C": 0.014}, {"percent_of_the_conductivity": 28.4, "part_of_the_mean_Hall_coefficient_1e-10_m3_C": 1.65}, {"percent_of_the_conductivity": 50.8, "part_of_the_mean_Hall_coefficient_1e-10_m3_C": 4.21}, {"percent_of_the_conductivity": 20.8, "part_of_the_mean_Hall_coefficient_1e-10_m3_C": -4.08}]}, "magnetoresistance": {"about": "The rise of the resistivity in a field, in % and to no finer than 0.001, for equal paths. It depends only on the field times the path. A mean is over fields and currents along x, y and z. These values have no lab check.", "transverse_mean": {"r²SCAN": {"100 T nm": 3.2, "1000 T nm": 67.0}, "PBEsol": {"100 T nm": 4.1, "1000 T nm": 75.0}, "LAK": {"100 T nm": 2.6, "1000 T nm": 62.0}, "HSE06": {"100 T nm": 2.4, "1000 T nm": 60.0}, "r²SCAN with spin–orbit coupling": {"100 T nm": 3.0, "1000 T nm": 67.0}}, "longitudinal_mean": {"r²SCAN": {"100 T nm": 2.0, "1000 T nm": 34.0}, "PBEsol": {"100 T nm": 2.7, "1000 T nm": 41.0}, "LAK": {"100 T nm": 1.4, "1000 T nm": 29.0}, "HSE06": {"100 T nm": 1.4, "1000 T nm": 30.0}, "r²SCAN with spin–orbit coupling": {"100 T nm": 1.8, "1000 T nm": 33.0}}, "in_r²SCAN_at_100_T_nm": {"field along x": {"current along x": 2.8, "current along y": 5.6, "current along z": 2.5}, "field along y": {"current along x": 5.6, "current along y": 2.8, "current along z": 2.5}, "field along z": {"current along x": 1.3, "current along y": 1.3, "current along z": 0.33}}}, "Fermi_surface": {"r²SCAN": {"rho_lambda_1e-16_ohm_m2": {"along a": 41.9, "along c": 7.2, "mean": 16.1}, "mean_speed_1e5_m_s": 3.93, "ballistic_conductance_1e15_S_m2": {"(0001)": 0.777, "(10-10)": 0.248, "(11-20)": 0.249, "(10-11)": 0.631}}, "PBEsol": {"rho_lambda_1e-16_ohm_m2": {"along a": 36.4, "along c": 7.4, "mean": 15.8}, "mean_speed_1e5_m_s": 3.75, "ballistic_conductance_1e15_S_m2": {"(0001)": 0.769, "(10-10)": 0.273, "(11-20)": 0.275, "(10-11)": 0.628}}, "LAK": {"rho_lambda_1e-16_ohm_m2": {"along a": 44.0, "along c": 7.1, "mean": 16.1}, "mean_speed_1e5_m_s": 3.95, "ballistic_conductance_1e15_S_m2": {"(0001)": 0.782, "(10-10)": 0.24, "(11-20)": 0.24, "(10-11)": 0.634}}, "HSE06": {"rho_lambda_1e-16_ohm_m2": {"along a": 46.3, "along c": 7.1, "mean": 16.3}, "mean_speed_1e5_m_s": 4.58, "ballistic_conductance_1e15_S_m2": {"(0001)": 0.778, "(10-10)": 0.231, "(11-20)": 0.231, "(10-11)": 0.63}}, "r²SCAN with spin–orbit coupling": {"rho_lambda_1e-16_ohm_m2": {"along a": 42.8, "along c": 7.51, "mean": 16.7}, "mean_speed_1e5_m_s": 3.87, "ballistic_conductance_1e15_S_m2": {"(0001)": 0.746, "(10-10)": 0.241, "(11-20)": 0.242, "(10-11)": 0.606}}}, "at_0_K": {"Hall_coefficient_1e-10_m3_C": {"r²SCAN": {"equal_mean_free_paths": {"field along a": -4.77, "field along c": 14.0, "mean": 1.49}, "equal_relaxation_times": {"field along a": -4.51, "field along c": 11.9, "mean": 0.953}}}, "largest_change_of_a_component_with_finer_meshes_and_sheets_in_r²SCAN": {"equal_mean_free_paths": {"1e-10_m3_C": 0.01, "percent_of_the_largest_component": 0.1}, "equal_relaxation_times": {"1e-10_m3_C": 0.024, "percent_of_the_largest_component": 0.2}}}, "copper_calculated_likewise": {"Hall_coefficient_at_295_K_1e-10_m3_C": {"with_the_phonons'_scattering": {"r²SCAN": -0.399, "PBEsol": -0.389, "RPBE": -0.477}, "equal_mean_free_paths": {"r²SCAN": -0.357, "PBEsol": -0.358, "LAK": -0.35, "HSE06": -0.375}, "equal_relaxation_times": {"r²SCAN": -0.452, "PBEsol": -0.453, "LAK": -0.444, "HSE06": -0.472}}, "transverse_magnetoresistance_at_100_T_nm_percent": {"r²SCAN": 0.027, "PBEsol": 0.027, "LAK": 0.027, "HSE06": 0.028}}, "structure_in_r²SCAN": {"conventional_cell": {"lengths_A": [8.3106, 8.3106, 5.6408], "angles_deg": [90.0, 90.0, 120.0]}, "primitive_vectors_A": [[8.3106, 0.0, 0.0], [-4.1553, 7.1972, 0.0], [0.0, 0.0, 5.6408]], "fractional_sites": [["Zr", 0.3333, 0.6667, 0.0], ["Zr", 0.6667, 0.3333, 0.5], ["Zr", 0.6667, 0.3333, 0.0], ["Zr", 0.3333, 0.6667, 0.5], ["Zr", 0.2231, 0.0, 0.25], ["Zr", 0.0, 0.2231, 0.25], ["Zr", 0.7769, 0.7769, 0.25], ["Zr", 0.7769, 0.0, 0.75], ["Zr", 0.0, 0.7769, 0.75], ["Zr", 0.2231, 0.2231, 0.75], ["Al", 0.599, 0.0, 0.25], ["Al", 0.0, 0.599, 0.25], ["Al", 0.401, 0.401, 0.25], ["Al", 0.401, 0.0, 0.75], ["Al", 0.0, 0.401, 0.75], ["Al", 0.599, 0.599, 0.75], ["C", 0.0, 0.0, 0.0], ["C", 0.0, 0.0, 0.5]]}, "notes_on_the_results": {"doubts": ["In HSE06 the program warned of a possible lower state, with a gap or unpaired spins, though true metals can get that warning too. None was searched for.", "In r²SCAN its bands' parts of the mean Hall coefficient for equal paths nearly cancel, so unequal scattering could change even its sign.", "In r²SCAN its ρλ differs 5.8-fold between directions, so a polycrystal's Hall coefficient can lie far from this mean."]}, "run_times": ["r²SCAN relaxation of the crystal, with a search for lower electronic states, in our DFT code (18 atoms): 329 s on 32 vCPUs (Intel Xeon).", "r²SCAN Fermi sheets at 295 K, with their orbits in a magnetic field, in our DFT code, in which at least one calculation stopped for want of memory, 2 runs: 48 to 87 s each on 16 vCPUs (AMD EPYC).", "r²SCAN Fermi sheets at 295 K, with their orbits in a magnetic field, in our DFT code (18 atoms): 204 s on 32 vCPUs (AMD EPYC).", "r²SCAN Fermi sheets at 0 K, with their orbits in a magnetic field, in our DFT code, 2 runs (18 atoms): 41 to 108 s each on 16 vCPUs (AMD EPYC, Intel Xeon).", "PBEsol Fermi sheets at 295 K, with their orbits in a magnetic field, in our DFT code, in which at least one calculation stopped for want of memory, 2 runs: 50 to 71 s each on 16 vCPUs (AMD EPYC).", "PBEsol Fermi sheets at 295 K, with their orbits in a magnetic field, in our DFT code (18 atoms): 135 s on 32 vCPUs (AMD EPYC).", "LAK Fermi sheets at 295 K, with their orbits in a magnetic field, in our DFT code, in which at least one calculation stopped for want of memory: 130 s on 16 vCPUs (Intel Xeon).", "LAK Fermi sheets at 295 K, with their orbits in a magnetic field, in our DFT code (18 atoms): 313 s on 16 vCPUs (Intel Xeon).", "HSE06 Fermi sheets at 295 K, with their orbits in a magnetic field, in our DFT code, in which at least one calculation stopped for want of memory, 2 runs: 119 to 150 s each on 16 vCPUs (AMD EPYC 9R45, Intel Xeon).", "HSE06 Fermi sheets at 295 K, with their orbits in a magnetic field, in our DFT code (18 atoms): 176 s on 32 vCPUs (AMD EPYC 9755).", "r²SCAN with spin–orbit coupling Fermi sheets at 295 K, with their orbits in a magnetic field, in our DFT code, in which at least one calculation stopped for want of memory: 648 s on 16 vCPUs (Intel Xeon).", "r²SCAN with spin–orbit coupling Fermi sheets at 295 K, with their orbits in a magnetic field, in our DFT code (18 atoms): 396 s on 16 vCPUs (Intel Xeon).", "r²SCAN Fermi sheets at 295 K, for the sum over their triangles, in our DFT code, in which at least one calculation stopped for want of memory (18 atoms): 212 s on 16 vCPUs (AMD EPYC).", "r²SCAN Fermi sheets at 295 K, for the sum over their triangles, in our DFT code (18 atoms): 188 s on 32 vCPUs (AMD EPYC).", "PBEsol Fermi sheets at 295 K, for the sum over their triangles, in our DFT code, in which at least one calculation stopped for want of memory: 60 s on 16 vCPUs (AMD EPYC).", "PBEsol Fermi sheets at 295 K, for the sum over their triangles, in our DFT code (18 atoms): 106 s on 32 vCPUs (Intel Xeon).", "LAK Fermi sheets at 295 K, for the sum over their triangles, in our DFT code (18 atoms): 89 s on 16 vCPUs (Intel Xeon).", "HSE06 Fermi sheets at 295 K, for the sum over their triangles, in our DFT code (18 atoms): 118 s on 16 vCPUs (AMD EPYC).", "HSE06 Fermi sheets at 295 K, for the sum over their triangles, in our DFT code, in which at least one calculation stopped for want of memory (18 atoms): 2,405 s on 16 vCPUs (Intel Xeon).", "HSE06 Fermi sheets at 295 K, for the sum over their triangles, in our DFT code (18 atoms): 1,854 s on 32 vCPUs (Intel Xeon).", "r²SCAN with spin–orbit coupling Fermi sheets at 295 K, for the sum over their triangles, in our DFT code, in which at least one calculation stopped for want of memory, 2 runs: 153 to 224 s each on 16 vCPUs (Intel Xeon).", "r²SCAN with spin–orbit coupling Fermi sheets at 295 K, for the sum over their triangles, in our DFT code, 2 runs (18 atoms): 129 to 993 s each on 32 vCPUs (AMD EPYC)."]}